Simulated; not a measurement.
{"formula": "PaCoGeH", "space_group": "P-6m2", "property": "electric field gradients and quadrupole couplings", "method": {"name": "r²SCAN", "program": "dft", "known_error": "In our tests on 74 crystals, none a known magnet or with a U, 83 quadrupole couplings lay typically 10% from the measured ones, but small ones can be far off, and in four salts with nearly degenerate d orbitals Fe's Mössbauer splittings were mostly 1.6 to 3 times too large."}, "notes": ["The gradients are for atoms at rest. Vzz is the tensor's principal value of largest size. A coupling is the size of eQVzz/h, for the isotope's tabulated quadrupole moment Q (Stone, IAEA, INDC(NDS)-0833, 2021).", "Spin–orbit coupling is left out, which can move the gradients at and beside Pa. In our tests it moved some heavy elements' by next to nothing, and Bi's in Bi₂Se₃ by over half.", "The gradients are those of the magnetic state, whose order, uneven filling of the orbitals or slight distortion can give a site a gradient or an asymmetry that the structure's symmetry forbids. Where it makes a site's atoms differ, the largest is given. An NQR line leaves out the hyperfine field of that order, which would split it.", "Our tests had no ²H.", "The remaining notes are on the crystal's structure and ground state.", "Few compounds of Pa have been made, so a missing competing phase is likelier than usual.", "DFT can miss strong correlation in the 5f bands of protactinium, so the real states at the Fermi level may be quite different.", "r²SCAN can give a metal moments that are too large, or that the real one lacks, and can choose the wrong order."], "caution": "Some of these results are doubtful; see the notes after them.", "values": {"sites": {"Pa": {"Vzz_1e21_V_per_m2": null}, "Co": {"Vzz_1e21_V_per_m2": 7.5, "asymmetry": 0.01, "Vzz_axis": "along c (towards a neighbouring H)", "isotope": "59Co", "quadrupole_coupling_size_MHz": 76.2, "highest_NQR_line_MHz": 16.3}, "Ge": {"Vzz_1e21_V_per_m2": 2.52, "asymmetry": 0.03, "isotope": "73Ge", "quadrupole_coupling_size_MHz": 12.0, "highest_NQR_line_MHz": 1.99}, "H": {"Vzz_1e21_V_per_m2": 0.16, "asymmetry": 0.05, "isotope": "2H", "quadrupole_coupling_size_MHz": 0.011, "highest_NQR_line_MHz": 0.009}}}, "structure": {"cell": {"a": 4.173, "c": 3.66}, "sites": [["Pa", "1a", 0, 0, 0], ["Co", "1d", "1/3", "2/3", 0.5], ["Ge", "1f", "2/3", "1/3", 0.5], ["H", "1c", "1/3", "2/3", 0]], "relaxed_in": "r²SCAN", "starting_structure": "a calculated one from the Alexandria database"}, "ground_state": {"method": "r²SCAN", "program": "dft", "energy_above_hull_meV_per_atom": 0, "magnetic_order": "antiferromagnetic"}, "notes_on_the_results": {"notes": ["In 10²¹ V/m², Vzz comes out as −4.59 (asymmetry 0.07) at Pa. That isn't given as a value, since the f shell may be partly filled, and this calculation can't be relied on for which of its orbitals are filled.", "By Löwdin's projections, Co's d orbitals hold 7.82 electrons, and dxy + dx²−y² − (dxz + dyz)/2 − dz² is +0.16, with z along the axis of Vzz. These counts move charge from anions to cations, so they compare only between sites with like neighbours, and to about 0.03 electron. A positive imbalance makes Vzz more positive, but uneven p orbitals, which aren't counted, often outweigh it.", "At Ge and H, a coarser mesh of k-points may change the gradient by up to a quarter, or by 0.04 × 10²¹ V/m² where it is small."]}, "run_times": {"this_property": ["r²SCAN single point with electric field gradients, 2 runs (8 atoms, spin-polarised): 3.7 min (2,048 k-points) and 4.2 min (4,000 k-points) on 16 vCPUs (Intel Xeon).", "r²SCAN single point (8 atoms, 768 k-points, spin-polarised): 80 s on 16 vCPUs (Intel Xeon).", "Together these used 2.5 vCPU-hours."]}}